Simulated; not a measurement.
{"formula": "C6H5BrN2O2", "space_group": "Pna2_1", "property": "relaxed structure and formation energy", "method": {"name": "r²SCAN+rVV10", "program": "dft", "known_error": "On molecular and organic crystals with hydrogen in our tests, none with a Hubbard U, it put 14 formation energies 0.1 eV per atom below their measured enthalpies, and made volumes 5% too small, on average. Its competing phases and elements may have used any of our builds. Put on one zero, their energies agreed within 0.13 meV per atom in nine of ten, but about one magnetic run in fifty ended in another state."}, "notes": ["The hull is built from a list of measured and predicted phases of these elements, in the same method. Most of those were relaxed by a learned potential and then loosely by DFT, which in a few left the potential's cell as it was.", "The formation energy leaves out zero-point energy, which matters with so much hydrogen, and in our tests those of compounds rich in N–H bonds lay 0.06 to 0.19 eV per atom below their measured enthalpies.", "The cohesive energy is relative to free atoms, and not to free molecules.", "An organic compound can lie far above the hull and still keep, since its bonds change only over high barriers.", "The groups are judged by their atoms' distances, and leave out bonds to metals.", "A label such as C1 counts that element's sites, in the structure's order.", "The formation energy is relative to graphite, H₂ molecules, O₂ molecules, N₂ molecules and solid Br₂.", "Our list of phases has no other structure of this formula, so none was compared.", "In a crystal of molecules, the gap in r²SCAN+rVV10 was typically 35 to 45% narrower than by G₀W₀ in our tests."], "values": {"formation_energy_eV_per_atom": -0.096, "energy_above_hull_meV_per_atom": 436, "cohesive_energy_eV_per_atom": 4.77, "band_gap_eV": 2.12, "gap_is_direct": true, "least_direct_gap_eV": 2.12, "density_g_per_cm3": 2.08, "volume_Å3_per_atom": 10.82, "magnetic_order": "none", "covalent_groups_of_non_metals_per_formula_unit": {"C6H5BrN2O2": 1}, "dimensions_of_bonding": 0, "is_polar": true, "nearest_neighbours_Å": {"H–N": 1.01, "C–H": 1.08, "O–N": 1.23, "C–N": 1.36, "C–C": 1.37, "C–Br": 1.89}, "neighbours": {"C1, C2 and C6": "1 H at 1.08 Å and 2 C at 1.37 to 1.41 Å (C–C–C 119 to 121°)", "C3 and C4": "2 C at 1.39 to 1.41 Å and 1 N at 1.36 to 1.43 Å", "C5": "2 C at 1.37 and 1.41 Å (122° apart) and 1 Br at 1.89 Å", "H1": "1 N at 1.02 Å, facing 1 N at 2.06 Å (N–H···N 171°)", "H2, H3 and H5": "1 C at 1.08 Å", "H4": "1 N at 1.01 Å, facing 1 O at 2.04 Å (N–H···O 148°)", "O1 and O2": "1 N at 1.23 to 1.24 Å", "N1": "2 O at 1.23 and 1.24 Å (123° apart) and 1 C at 1.43 Å", "N2": "2 H at 1.01 and 1.02 Å (115° apart) and 1 C at 1.36 Å", "Br": "1 C at 1.89 Å"}, "lowest_mixture_of_other_formulas": [{"formula": "NH4Br", "space_group": "P-43m", "share_of_atoms": 0.375, "formation_energy_eV_per_atom": -0.6, "structure_is_from": "the Materials Project"}, {"formula": "C", "share_of_atoms": 0.281}, {"formula": "C3H3O3N3", "space_group": "C2/c", "share_of_atoms": 0.25, "formation_energy_eV_per_atom": -0.711, "structure_is_from": "the Materials Project"}, {"formula": "CO2", "space_group": "Pa-3", "share_of_atoms": 0.094, "formation_energy_eV_per_atom": -1.384, "structure_is_from": "the Materials Project"}], "energy_above_that_mixture_meV_per_atom": 436}, "measured": ["Measured at an unlisted temperature: a = 11.098 Å, b = 16.763 Å and c = 3.954 Å (Arshad et al., Acta Crystallographica E, 2009; COD 2221100). The relaxed volume is 5.9% smaller. In the measured cell, the relaxed fractional coordinates put every atom but H within 0.10 Å of its measured place, and every H within 0.29 Å. A measured place of H is often rough, above all where it was found with X-rays, which hardly see H and put it too near the atom that it is bonded to. One N atom's 2 nearest O in the measured crystal lie at a mean of 1.20 Å, and in the relaxed one the same atoms lie at a mean of 1.24 Å. Either the calculation or the measurement may be at fault, since published coordinates are often much less sure than the cell.", "Measured: volume 11.49 Å³/atom (296 K, diffraction)."], "structure": {"cell": {"a": 10.951, "b": 16.635, "c": 3.8}, "sites": [["C", "4a", 0.135, 0.1032, 0], ["C", "4a", 0.1453, 0.6287, 0.145], ["C", "4a", 0.1745, 0.1805, 0.9174], ["C", "4a", 0.1817, 0.5494, 0.2247], ["C", "4a", 0.2065, 0.039, 0.9036], ["C", "4a", 0.216, 0.6936, 0.2383], ["H", "4a", 0.043, 0.4971, -0.0448], ["H", "4a", 0.0502, 0.0945, 0.1404], ["H", "4a", 0.0604, 0.6386, 0.0047], ["H", "4a", 0.1425, 0.4299, 0.1403], ["H", "4a", 0.1871, 0.7541, 0.1762], ["O", "4a", 0.0109, 0.2346, 0.2145], ["O", "4a", 0.1352, 0.3157, 0.9456], ["N", "4a", 0.1021, 0.2474, 0.0323], ["N", "4a", 0.108, 0.4865, 0.1404], ["Br", "4a", 0.1546, 0.9338, 0.0226]], "relaxed_in": "r²SCAN+rVV10", "before_relaxation": {"source": "a measured one from the Crystallography Open Database", "space_group": "Pna2_1", "cell": {"a": 11.098, "b": 16.763, "c": 3.954}, "sites": [["C", "4a", 0.1385, 0.1026, 0], ["C", "4a", 0.1479, 0.6295, 0.1589], ["C", "4a", 0.1769, 0.1788, 0.9293], ["C", "4a", 0.1833, 0.5509, 0.2313], ["C", "4a", 0.2087, 0.04, 0.903], ["C", "4a", 0.2169, 0.6924, 0.2555], ["H", "4a", 0.0433, 0.4974, 0.0326], ["H", "4a", 0.066, 0.094, 0.1118], ["H", "4a", 0.0763, 0.6386, 0.0432], ["H", "4a", 0.1298, 0.4401, 0.1874], ["H", "4a", 0.193, 0.7442, 0.2052], ["O", "4a", 0.0166, 0.2327, 0.2086], ["O", "4a", 0.1363, 0.3118, 0.967], ["N", "4a", 0.104, 0.2456, 0.041], ["N", "4a", 0.1095, 0.4882, 0.1388], ["Br", "4a", 0.1574, 0.9356, 0.0063]]}}, "notes_on_the_results": {"notes": ["DFT reaches this structure both by itself and after a learned potential has taken the relaxation's first steps. No distortion of lower symmetry was looked for, except any that an order of spins or orbitals brings, so the crystal may be unstable against one.", "Its volume ends 6% smaller than in the measured structure from which it began. The calculation leaves out thermal and zero-point expansion.", "The strongest bonds, judged by their lengths, form separate C₆H₅O₂N₂Br groups, and the shortest contact between those is H–O at 2.04 Å. Between atoms other than H it is O–N at 2.95 Å.", "No moments survive from a start with parallel spins.", "The band gap is direct, at Γ."]}, "run_times": {"relaxation_and_ground_state": ["The learned potential PET-MAD, first guess at the structure, which DFT may not use (64 atoms): 40 s on 4 vCPUs (AMD EPYC).", "r²SCAN+rVV10 single point, 2 runs (64 atoms, spin-polarised): 15 s (16 k-points) and 25 s (12 k-points) on 16 vCPUs.", "r²SCAN+rVV10 relaxation, 5 runs (64 atoms): from 13 s (10 k-points, 6 steps) to 31 s (16 k-points, 12 steps) on 16 vCPUs (AMD EPYC), summing to 1.7 min.", "r²SCAN+rVV10 single point with band energies, 2 runs (64 atoms, 16 k-points): 10 s (bands at 4 k-points) and 52 s (bands at 45 k-points) on 16 vCPUs.", "Together these used 57 vCPU-minutes."]}}